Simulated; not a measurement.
{"formula": "Ba2Ag5In5", "space_group": "Pmmm", "property": "electric field gradients and quadrupole couplings", "method": {"name": "r²SCAN", "program": "dft", "known_error": "In our tests on 74 crystals, 83 quadrupole couplings of various elements lay typically 10% from the measured ones, and within 25% four times in five, though small ones can be far off."}, "notes": ["The gradients are for atoms at rest. Vzz is the tensor's principal value of largest size. A coupling is the size of eQVzz/h, for the isotope's tabulated quadrupole moment Q (Stone, IAEA, INDC(NDS)-0833, 2021). A site's number counts its element's sites in the structure's order.", "Spin–orbit coupling is left out, which can move the gradients at and beside In. In our tests it moved some heavy elements' by next to nothing, and Bi's in Bi₂Se₃ by over half."], "caution": "Some of these results are doubtful; see the notes after them.", "values": {"sites": {"Ba1": {"Vzz_1e21_V_per_m2": -1.35, "asymmetry": 0.02, "isotope": "137Ba", "quadrupole_coupling_size_MHz": 7.7, "highest_NQR_line_MHz": 3.85}, "Ba2": {"Vzz_1e21_V_per_m2": 3.09, "asymmetry": 0.02, "isotope": "137Ba", "quadrupole_coupling_size_MHz": 17.6, "highest_NQR_line_MHz": 8.8}, "Ag1": {"Vzz_1e21_V_per_m2": 5.96, "asymmetry": 0.11}, "Ag2": {"Vzz_1e21_V_per_m2": 3.52, "asymmetry": 0.38}, "In1": {"Vzz_1e21_V_per_m2": 7.93, "asymmetry": 0.92, "Vzz_axis": "along c", "isotope": "115In", "quadrupole_coupling_size_MHz": 148, "highest_NQR_line_MHz": 22.9}, "In2": {"Vzz_1e21_V_per_m2": -10.0, "asymmetry": 0.07, "Vzz_axis": "along a", "isotope": "115In", "quadrupole_coupling_size_MHz": 187, "highest_NQR_line_MHz": 31.2}, "In3": {"Vzz_1e21_V_per_m2": -9.2, "asymmetry": 0.54, "Vzz_axis": "along a", "isotope": "115In", "quadrupole_coupling_size_MHz": 172, "highest_NQR_line_MHz": 27.9}}}, "structure": {"cell": {"a": 4.615, "b": 6.061, "c": 10.924}, "sites": [["Ba", "1a", 0, 0, 0], ["Ba", "1g", 0, 0.5, 0.5], ["Ag", "1d", 0.5, 0, 0.5], ["Ag", "4v", 0.5, 0.248, 0.2563], ["In", "1f", 0.5, 0.5, 0], ["In", "2q", 0, 0, 0.3351], ["In", "2r", 0, 0.5, 0.1838]], "relaxed_in": "r²SCAN", "starting_structure": "a calculated one from the Alexandria database"}, "ground_state": {"method": "r²SCAN", "program": "dft", "energy_above_hull_meV_per_atom": 89, "magnetic_order": "none"}, "notes_on_the_results": {"notes": ["By Löwdin's projections, In1's p orbital along the axis of Vzz holds 0.68 electrons, and the two across it 0.79 each on average; In2's p orbital along the axis of Vzz holds 0.94 electrons, and the two across it 0.72 each on average; In3's p orbital along the axis of Vzz holds 0.84 electrons, and the two across it 0.69 each on average. These counts move charge from anions to cations, so they compare only between sites with like neighbours, and to about 0.03 electron. In our tests such counts followed large changes of a gradient, but not always those of about 10%.", "At Ba1, Ba2, Ag1 and Ag2, a coarser mesh of k-points may change the gradient by up to a quarter, or by 0.04 × 10²¹ V/m² where it is small.", "Where the asymmetry is near 1, Vzz's sign and axis say little.", "The remaining notes are on the crystal's structure and ground state.", "Another structure of this formula, one built by analogy with a form of Ba₂Ag₅Al₅, in space group Amm2, lies 25 meV per atom below the crystal."]}, "run_times": {"this_property": ["r²SCAN single point with electric field gradients, 2 runs (12 atoms): 17 s (288 k-points) and 20 s (630 k-points) on 16 vCPUs (Intel Xeon).", "r²SCAN single point (12 atoms, 288 k-points): 20 s on 16 vCPUs (Intel Xeon).", "Together these used 15 vCPU-minutes."]}}